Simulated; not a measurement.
{"formula": "CrZrO4", "space_group": "P1", "property": "orbital make-up of the electronic states", "method": {"name": "r²SCAN+U (U = 1 eV on Cr), with Löwdin's projections of the states", "program": "our DFT code", "known_error": "In our tests on eleven compounds of Cr to Ni, VASP's U, which acts on other orbitals than our DFT code's, gave the d states 1 to 9 points more of the valence edge, in one made the lowest empty state another band's, and moved the d states' centre up by up to 0.4 eV and the anion's p down by up to 0.6 in the five where those were compared, while another choice of orbitals often changes a share by 10 to 60% of itself."}, "notes": ["Our DFT code projects the states on free atoms' orbitals, made orthogonal by Löwdin's method, and our own script averages over energy, so counts and shares are approximate.", "A shell's centre is the mean energy of the middle 80% of its filled states, over all its element's atoms, and its marks are the means around their 10% and 90% points. Its count includes its share of the bonds, so a formally empty shell has one too.", "What a shell has below the lowest energy that is counted, as in the 2s bands of N, O and F, is left out, so its count can be short.", "Energies are from the valence-band top, and states are counted down to −12 eV. A shell may have gaps between its marks, so its centre is a mean and needn't be a level. Weight in a distant band can pull a mark far out, and the centre too.", "The U lowers the filled states of the shell that it acts on and raises the empty ones, so these figures depend on its size.", "The shares of the highest filled and the lowest empty state are means over any states that are degenerate with them. Those within 0.3 eV can differ, since a flatter band nearby can outweigh that state.", "The rest of the states lies in shells that aren't named, such as most elements' outer s, or in no orbital, as between the atoms. Most metals' empty p shells aren't projected on, so their neighbours' counts and shares take in part of that weight.", "The remaining notes are on the crystal's structure and ground state.", "r²SCAN+U can choose the wrong magnetic order, or give one to a crystal that really has none."], "caution": "The crystal's structure or ground state is in some doubt; see the notes after the results.", "values": {"filled_shells": {"Cr 3d": {"electrons_per_atom": 3.9, "centre_eV": -3.27, "lower_mark_eV": -5.5, "upper_mark_eV": -0.3}, "Zr 4d": {"electrons_per_atom": 1.7, "centre_eV": -4.01, "lower_mark_eV": -5.5, "upper_mark_eV": -1.7}, "O 2p": {"electrons_per_atom": 4.9, "centre_eV": -3.2, "lower_mark_eV": -5.3, "upper_mark_eV": -1.3}}, "shares_within_0.3_eV_of_the_valence_band_top_percent": {"O 2p": 47, "Cr 3d": 46, "Zr 4d": 3, "the rest": 4}, "shares_within_0.3_eV_of_the_conduction_band_bottom_percent": {"Cr 3d": 62, "O 2p": 31, "Zr 4d": 4, "the rest": 4}, "shares_of_the_highest_filled_state_percent": {"O 2p": 51, "Cr 3d": 44, "Zr 4d": 2, "the rest": 4}, "shares_of_the_lowest_empty_state_percent": {"Cr 3d": 64, "O 2p": 27, "Zr 4d": 7, "the rest": 3}, "other_spins_edge_below_the_valence_band_top_eV": 0.92, "other_spins_edge_above_the_conduction_band_bottom_eV": 1.58, "top_and_bottom_have_opposite_spins": false}, "structure": {"cell": {"a": 4.735, "b": 4.859, "c": 11.588, "alpha": 90.51, "beta": 90.6, "gamma": 90.01}, "sites": [["Cr", "1a", 0, 0, 0], ["Cr", "1a", 0.0017, 0.5059, 0.1442], ["Cr", "1a", 0.504, 0.9711, 0.5004], ["Cr", "1a", 0.5254, 0.4897, 0.6439], ["Zr", "1a", 0.0117, 0.4672, 0.409], ["Zr", "1a", 0.0251, 0.9939, 0.7351], ["Zr", "1a", 0.494, 0.497, 0.9089], ["Zr", "1a", 0.5083, 0.0104, 0.2354], ["O", "1a", 0.2276, 0.8232, 0.8823], ["O", "1a", 0.23, 0.3301, 0.2624], ["O", "1a", 0.2363, 0.2969, 0.0241], ["O", "1a", 0.2366, 0.7991, 0.1221], ["O", "1a", 0.2834, 0.7873, 0.6213], ["O", "1a", 0.2947, 0.3198, 0.7611], ["O", "1a", 0.2914, 0.2979, 0.5211], ["O", "1a", 0.2932, 0.8263, 0.386], ["O", "1a", 0.7294, 0.6435, 0.7582], ["O", "1a", 0.7318, 0.1457, 0.3833], ["O", "1a", 0.7349, 0.1656, 0.6243], ["O", "1a", 0.743, 0.6755, 0.5219], ["O", "1a", 0.7849, 0.6753, 0.0185], ["O", "1a", 0.7852, 0.1765, 0.1236], ["O", "1a", 0.7921, 0.1467, 0.8864], ["O", "1a", 0.7907, 0.649, 0.2569]], "relaxed_in": "r²SCAN+U (U = 1 eV on Cr)", "starting_structure": "a calculated one from the Materials Project"}, "ground_state": {"method": "r²SCAN+U", "program": "our DFT code", "energy_above_hull_meV_per_atom": 78, "magnetic_order": "ferromagnetic"}, "notes_on_the_results": {"notes": ["The remaining notes are on the crystal's structure and ground state.", "The electrons with a U may settle in several states, and this is the lowest that a search found in this cell.", "In our tests on oxides of tetravalent or pentavalent Cr, so narrow a gap in r²SCAN with a U was typically a quarter of HSE06's. So it may be several times too narrow, though the only one that we could set against measurement was too wide."]}, "run_times": {"this_property": ["Our DFT code, r²SCAN+U single point with density of states (24 atoms, 108 k-points, 720-point k-mesh for the density of states, spin-polarised): 13 min on 16 vCPUs (AMD EPYC)."]}}